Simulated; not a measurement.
{"formula": "Hg2SnSiP4", "space_group": "I-4", "property": "large polarons", "method": {"name": "r²SCAN, by Fröhlich's model and Feynman's solution of it, from the band masses, the Born charges and the vibrations at Γ", "program": "dft", "known_error": "In our tests on six simple semiconductors and halides, the electrons' coupling lay within 20% of the value that follows from measurements in five (listed by Devreese, arXiv:cond-mat/0004497) and was half of it in CuCl (whose measured phonon we took from memory), and holes, edges of d or f bands and compounds of Pb, Bi or Po weren't tested."}, "notes": ["Spin–orbit coupling is left out. Where an edge is made of the levels of Hg or Sn, other than s levels, it can change that carrier's mass severalfold, and the other values change with the mass.", "Masses are in electron masses, at the polar phonons' energy from each band edge, and α is the Fröhlich coupling. The model leaves out short-range forces, which can trap a carrier whatever its α."], "caution": "Some of these results are doubtful; see the notes after them.", "values": {"electron_frohlich_coupling": 0.134, "electron_polaron_binding_meV": 3.4, "electron_polaron_mass_m_e": 0.074, "hole_frohlich_coupling": 0.327, "hole_polaron_binding_meV": 8.3, "hole_polaron_mass_m_e": 0.42, "mean_longitudinal_polar_phonon_meV": 25}, "structure": {"cell": {"a": 5.782, "c": 11.119}, "sites": [["Hg", "2a", 0, 0, 0], ["Hg", "2c", 0, 0.5, 0.25], ["Sn", "2b", 0, 0, 0.5], ["Si", "2d", 0, 0.5, 0.75], ["P", "8g", 0.225, 0.2711, 0.6338]], "relaxed_in": "r²SCAN", "starting_structure": "a calculated one from the Open Quantum Materials Database"}, "ground_state": {"method": "r²SCAN", "program": "dft", "energy_above_hull_meV_per_atom": 16, "magnetic_order": "none"}, "notes_on_the_results": {"notes": ["ε∞ is 13.20 and ε₀ is 18.1, and 1/ε∞ − 1/ε₀, as a mean over directions, is 0.0205. The longitudinal polar modes that screen most lie between 8 and 57 meV. One mean stands for them only roughly.", "Electrons, at Γ: the conductivity mass is 0.073, and α uses ⟨√m⟩² = 0.070. Summed over the polar modes, α is 0.13, and with a mean phonon of 25 meV the length √(ħ/2mω) is 46.4 Å. The polaron is bound by 3.4 meV, and its mass is 0.074.", "Holes, at Γ: the conductivity mass is 0.39, and α uses ⟨√m⟩² = 0.41. Summed over the polar modes, α is 0.33, and with a mean phonon of 25 meV the length √(ħ/2mω) is 19.1 Å. The polaron is bound by 8.3 meV, and its mass is 0.42. With the band's anisotropy, the coupling adds to the polaron's mass, to first order, as α = 0.43 would in a round band. By direction and band, the masses run from about 0.071 to 0.88 or more, so one mass stands for them only roughly.", "Each band within 0.12 eV of an edge is calculated out to 0.4 Å⁻¹ from it, and interpolated smoothly between the calculated directions. The conductivity mass is from the carriers' mean squared speed in those bands, by Boltzmann's weights. Their kT is set to two fifths of the phonons' energy, so that a parabolic band's current would be carried at that energy.", "For the coupling and the range of masses, a band is taken as a parabola in each direction, which understates α and the polaron's mass where it flattens further out. Where it doesn't reach the phonons' energy, the parabola is fitted where it comes nearest to that, and is rough. In the coupling, a split-off band counts by its Boltzmann factor at 300 K, or is left out if it's over 0.04 eV away and flat in some direction. A polaron's mass is the conductivity mass times the factor that Feynman's whole solution gives for the ellipsoid that best fits its band.", "With so narrow a calculated gap, ε∞ and a light band's mass can be far off, and the polarons' values with them.", "The remaining notes are on the crystal's structure and ground state.", "Without spin–orbit coupling, a narrow gap in r²SCAN of a compound of Sb, Te, Hg or Tl can be too wide as well as too narrow."]}, "run_times": {"this_property": ["r²SCAN DFPT Γ-point phonons, permittivity and Born charges with their ground state (8 atoms, 200 k-points, further k-points of its own for the field's response): 6.2 min on 4 vCPUs (Intel Xeon 6975P-C).", "r²SCAN single point with band energies, 2 runs (8 atoms, 128 k-points): 17 s (bands at 49 k-points) and 70 s (bands at 169 k-points) on 4 vCPUs.", "Together these used 31 vCPU-minutes."]}}